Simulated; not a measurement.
{"formula": "RbCuZrS3", "space_group": "Cmcm", "property": "a calculation that gave no result", "of": "the paramagnet's gap, local moments and mass enhancement, from its d electrons' repulsion", "method": {"name": "DFT+DMFT, starting from the crystal as relaxed in r²SCAN", "program": "Quantum ESPRESSO 7.5", "settings": {"double_counting": "fixed", "bands": "pbesol", "kelvin": 600, "anion_u": true}, "in_general": "Dynamical mean-field theory solves open d shells' density–density repulsion by quantum Monte Carlo, without magnetic order, spin–orbit coupling or correlations between atoms. It starts from DFT, with a fixed U lowering anions' p levels. U is from linear response (±0.5 eV), and J 70% of the atom's. Gaps are mostly within 1 eV of measurement (Fe₂O₃'s is nearly doubled), γ within about threefold. Some Mott insulators stay metallic. This calculation starts from PBEsol's bands. In our tests its gaps on r²SCAN's and PBEsol's bands differed by up to about 0.8 eV, either way. On r²SCAN's its γ was lower in 9 of 10 metals, typically by 15%, and so further below measurement in 8. On r²SCAN's bands over a third of the high-spin oxides of Mn, Fe and Co didn't settle, and so got no values. On PBEsol's, the fluoride MnF₂'s gap is 2 to 4 eV too narrow. Quantum ESPRESSO gives the bands and U. TRIQS gives the orbitals and lattice sums, and w2dynamics the Monte Carlo, which TRIQS repeats. Our own scripts run the loop, fit the self-energy, and derive gaps, masses and γ."}, "notes": ["Its times may leave out other runs that it had begun."], "structure": {"cell": {"a": 3.767, "b": 14.742, "c": 9.83}, "sites": [["Rb", "4c", 0, 0.2571, 0.25], ["Cu", "4c", 0, 0.5345, 0.25], ["Zr", "4a", 0, 0, 0], ["S", "4c", 0, 0.9416, 0.25], ["S", "8f", 0, 0.3841, 0.553]], "relaxed_in": "r²SCAN", "starting_structure": "a calculated one from the Alexandria database"}, "notes_on_the_results": {"notes": ["In PBEsol without spin, the d shell of Cu has under 0.25 states in the nearest 1.5 eV of the filled bands or of the empty ones. That is this method's cut-off, so it finds no open shell to correlate."]}, "run_times": {"this_calculation": ["Quantum ESPRESSO, PBEsol ground state with its orbital projections (12 atoms): 48 s on 16 vCPUs (Intel Xeon)."]}}